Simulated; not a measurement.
{"formula": "CH2CoO3", "space_group": "R-3", "property": "infrared spectrum", "method": {"name": "r²SCAN+U+rVV10 (U = 2.3 eV on Co), from the harmonic vibrations at Γ and the Born charges, with those charges from Berry phases, and with the electronic permittivity in HSE06", "program": "dft", "known_error": "In our tests of r²SCAN on 200 measured infrared and Raman lines of 41 crystals, half of the frequencies were within 1.6% and nine in ten within 7%, soft ones worst, but no intensity was compared with a measurement; none of those tests was on a magnet."}, "notes": ["In our tests HSE06's electronic permittivity was 5% below the measured one in MnO, and 7 to 25% below PBEsol+U's in four oxides.", "By symmetry, the optical modes are 21Ag + 21Eg, seen in Raman spectra alone; and 20Au + 20Eu, seen in infrared spectra alone.", "Only a few kinds of bond are examined in naming a mode's motion, so it may also stretch others.", "The magnetic order has less symmetry than the atoms, and the modes are averaged over its domains, so any splitting that it causes is left out.", "The lines are at their harmonic, transverse frequencies. Stability away from Γ wasn't calculated. Intensities are areas, averaged over directions and for a mole of the formula as it's written. A relative one has the largest as 100, and is null where symmetry forbids the line. Brackets give the direction of the field that is absorbed. Only the main shares of the kinetic energy are given.", "Harmonic stretches of bonds to H lie several per cent above the real ones.", "The remaining notes are on the crystal's structure and ground state.", "In our tests on oxides, the gap in r²SCAN with a U missed measured ones by 0.5 eV on average, and was about as often too wide as too narrow.", "r²SCAN+U+rVV10 can choose the wrong magnetic order, or give one to a crystal that really has none."], "caution": "The crystal's structure or ground state is in some doubt; see the notes after the results.", "structure": {"cell": {"a": 11.57, "c": 11.535}, "sites": [["Co", "18f", 0.0579, 0.2121, 0.4127], ["H", "18f", 0.0763, 0.8775, 0.8359], ["H", "18f", 0.0643, 0.2518, 0.6401], ["C", "18f", 0.0045, 0.2276, 0.1589], ["O", "18f", 0.0007, 0.298, 0.0787], ["O", "18f", 0.0484, 0.1761, 0.5924], ["O", "18f", 0.0673, 0.4946, 0.903]], "relaxed_in": "r²SCAN+U+rVV10 (U = 2.3 eV on Co)", "starting_structure": "a measured one from the Crystallography Open Database"}, "values": {"infrared_active_lines": 40, "strongest_line_cm-1": 1597, "its_intensity_km_per_mol": 904, "total_intensity_km_per_mol": 3524, "highest_polar_longitudinal_frequency_cm-1": 3644, "lines": [{"frequency_cm-1": 98, "symmetry": "Ag", "relative_intensity": null, "raman_active": true, "kinetic_energy": "O 58%, Co 22%, C 17%", "motion": "shifts HCO₂ groups"}, {"frequency_cm-1": 99, "symmetry": "Eg", "relative_intensity": null, "raman_active": true, "kinetic_energy": "O 54%, Co 35%"}, {"frequency_cm-1": 100, "symmetry": "Eu (⊥ c)", "relative_intensity": 0, "raman_active": false, "kinetic_energy": "O 40%, Co 38%, C 18%"}, {"frequency_cm-1": 114, "symmetry": "Eu (⊥ c)", "relative_intensity": 0, "raman_active": false, "kinetic_energy": "O 55%, C 27%", "motion": "shifts HCO₂ groups"}, {"frequency_cm-1": 116, "symmetry": "Au (∥ c)", "relative_intensity": 0, "raman_active": false, "kinetic_energy": "O 63%, Co 20%"}, {"frequency_cm-1": 119, "symmetry": "Eg", "relative_intensity": null, "raman_active": true, "kinetic_energy": "O 49%, Co 39%"}, {"frequency_cm-1": 136, "symmetry": "Ag", "relative_intensity": null, "raman_active": true, "kinetic_energy": "Co 66%, O 22%"}, {"frequency_cm-1": 138, "symmetry": "Au (∥ c)", "relative_intensity": 0, "raman_active": false, "kinetic_energy": "O 39%, C 29%, Co 24%", "motion": "shifts HCO₂ groups"}, {"frequency_cm-1": 140, "symmetry": "Eg", "relative_intensity": null, "raman_active": true, "kinetic_energy": "Co 61%, O 33%"}, {"frequency_cm-1": 157, "symmetry": "Au (∥ c)", "relative_intensity": 0, "raman_active": false, "kinetic_energy": "Co 63%, O 32%"}, {"frequency_cm-1": 159, "symmetry": "Ag", "relative_intensity": null, "raman_active": true, "kinetic_energy": "Co 63%, O 19%"}, {"frequency_cm-1": 165, "symmetry": "Eg", "relative_intensity": null, "raman_active": true, "kinetic_energy": "O 53%, Co 22%, C 19%"}, {"frequency_cm-1": 173, "symmetry": "Eu (⊥ c)", "relative_intensity": 1, "raman_active": false, "kinetic_energy": "O 56%, Co 30%"}, {"frequency_cm-1": 178, "symmetry": "Eg", "relative_intensity": null, "raman_active": true, "kinetic_energy": "O 45%, Co 37%, C 15%"}, {"frequency_cm-1": 187, "symmetry": "Au (∥ c)", "relative_intensity": 0, "raman_active": false, "kinetic_energy": "O 56%, Co 25%"}, {"frequency_cm-1": 198, "symmetry": "Eu (⊥ c)", "relative_intensity": 1, "raman_active": false, "kinetic_energy": "Co 48%, O 45%"}, {"frequency_cm-1": 200, "symmetry": "Ag", "relative_intensity": null, "raman_active": true, "kinetic_energy": "O 59%, Co 20%, C 19%", "motion": "shifts HCO₂ groups"}, {"frequency_cm-1": 203, "symmetry": "Ag", "relative_intensity": null, "raman_active": true, "kinetic_energy": "O 80%", "motion": "turns HCO₂ groups"}, {"frequency_cm-1": 215, "symmetry": "Ag", "relative_intensity": null, "raman_active": true, "kinetic_energy": "O 60%, Co 17%, C 15%"}, {"frequency_cm-1": 219, "symmetry": "Eu (⊥ c)", "relative_intensity": 0, "raman_active": false, "kinetic_energy": "O 48%, Co 26%"}, {"frequency_cm-1": 222, "symmetry": "Au (∥ c)", "relative_intensity": 4, "raman_active": false, "kinetic_energy": "O 58%, C 22%, Co 15%", "motion": "shifts HCO₂ groups"}, {"frequency_cm-1": 227, "symmetry": "Eg", "relative_intensity": null, "raman_active": true, "kinetic_energy": "O 52%, C 24%"}, {"frequency_cm-1": 237, "symmetry": "Au (∥ c)", "relative_intensity": 0, "raman_active": false, "kinetic_energy": "O 45%, Co 40%", "motion": "stretches Co–O"}, {"frequency_cm-1": 253, "symmetry": "Eg", "relative_intensity": null, "raman_active": true, "kinetic_energy": "O 61%, C 20%", "motion": "shifts HCO₂ groups"}, {"frequency_cm-1": 254, "symmetry": "Au (∥ c)", "relative_intensity": 0, "raman_active": false, "kinetic_energy": "O 61%, H 22%", "motion": "turns HCO₂ groups"}, {"frequency_cm-1": 256, "symmetry": "Ag", "relative_intensity": null, "raman_active": true, "kinetic_energy": "O 40%, H 27%, C 24%", "motion": "turns HCO₂ groups"}, {"frequency_cm-1": 260, "symmetry": "Eu (⊥ c)", "relative_intensity": 8, "raman_active": false, "kinetic_energy": "O 55%, Co 19%, C 17%", "motion": "stretches Co–O"}, {"frequency_cm-1": 267, "symmetry": "Eu (⊥ c)", "relative_intensity": 3, "raman_active": false, "kinetic_energy": "O 65%", "motion": "turns HCO₂ groups"}, {"frequency_cm-1": 276, "symmetry": "Ag", "relative_intensity": null, "raman_active": true, "kinetic_energy": "O 70%, Co 21%", "motion": "turns HCO₂ groups"}, {"frequency_cm-1": 279, "symmetry": "Eg", "relative_intensity": null, "raman_active": true, "kinetic_energy": "O 57%, H 16%", "motion": "turns HCO₂ groups"}, {"frequency_cm-1": 304, "symmetry": "Eg", "relative_intensity": null, "raman_active": true, "kinetic_energy": "O 77%, Co 15%", "motion": "turns HCO₂ groups"}, {"frequency_cm-1": 306, "symmetry": "Eu (⊥ c)", "relative_intensity": 7, "raman_active": false, "kinetic_energy": "O 69%, Co 22%", "motion": "shifts OH groups"}, {"frequency_cm-1": 311, "symmetry": "Ag", "relative_intensity": null, "raman_active": true, "kinetic_energy": "O 49%, Co 37%", "motion": "stretches Co–O"}, {"frequency_cm-1": 333, "symmetry": "Eg", "relative_intensity": null, "raman_active": true, "kinetic_energy": "O 74%, Co 17%", "motion": "stretches Co–O"}, {"frequency_cm-1": 333, "symmetry": "Eu (⊥ c)", "relative_intensity": 4, "raman_active": false, "kinetic_energy": "O 77%", "motion": "stretches Co–O"}, {"frequency_cm-1": 338, "symmetry": "Au (∥ c)", "relative_intensity": 5, "raman_active": false, "kinetic_energy": "O 72%, Co 24%", "motion": "shifts OH groups"}, {"frequency_cm-1": 346, "symmetry": "Ag", "relative_intensity": null, "raman_active": true, "kinetic_energy": "O 78%, Co 17%", "motion": "stretches Co–O"}, {"frequency_cm-1": 349, "symmetry": "Au (∥ c)", "relative_intensity": 6, "raman_active": false, "kinetic_energy": "O 81%", "motion": "stretches Co–O"}, {"frequency_cm-1": 385, "symmetry": "Eg", "relative_intensity": null, "raman_active": true, "kinetic_energy": "O 67%, Co 28%", "motion": "shifts OH groups"}, {"frequency_cm-1": 402, "symmetry": "Au (∥ c)", "relative_intensity": 4, "raman_active": false, "kinetic_energy": "O 79%, Co 16%", "motion": "shifts OH groups"}, {"frequency_cm-1": 405, "symmetry": "Eu (⊥ c)", "relative_intensity": 2, "raman_active": false, "kinetic_energy": "O 72%, Co 23%", "motion": "shifts OH groups"}, {"frequency_cm-1": 406, "symmetry": "Ag", "relative_intensity": null, "raman_active": true, "kinetic_energy": "O 91%", "motion": "shifts OH groups"}, {"frequency_cm-1": 444, "symmetry": "Ag", "relative_intensity": null, "raman_active": true, "kinetic_energy": "O 84%", "motion": "shifts OH groups"}, {"frequency_cm-1": 474, "symmetry": "Au (∥ c)", "relative_intensity": 0, "raman_active": false, "kinetic_energy": "O 86%", "motion": "shifts OH groups"}, {"frequency_cm-1": 501, "symmetry": "Eu (⊥ c)", "relative_intensity": 19, "raman_active": false, "kinetic_energy": "O 88%", "motion": "shifts OH groups"}, {"frequency_cm-1": 508, "symmetry": "Eg", "relative_intensity": null, "raman_active": true, "kinetic_energy": "O 87%", "motion": "shifts OH groups"}, {"frequency_cm-1": 776, "symmetry": "Ag", "relative_intensity": null, "raman_active": true, "kinetic_energy": "O 49%, H 36%, C 15%", "motion": "bends HCO₂ groups"}, {"frequency_cm-1": 779, "symmetry": "Eu (⊥ c)", "relative_intensity": 6, "raman_active": false, "kinetic_energy": "O 57%, H 26%, C 16%", "motion": "bends HCO₂ groups"}, {"frequency_cm-1": 781, "symmetry": "Au (∥ c)", "relative_intensity": 4, "raman_active": false, "kinetic_energy": "O 65%, C 20%, H 15%", "motion": "bends HCO₂ groups"}, {"frequency_cm-1": 787, "symmetry": "Eg", "relative_intensity": null, "raman_active": true, "kinetic_energy": "O 71%, C 21%", "motion": "bends HCO₂ groups"}, {"frequency_cm-1": 805, "symmetry": "Au (∥ c)", "relative_intensity": 10, "raman_active": false, "kinetic_energy": "H 82%, O 15%", "motion": "turns OH groups"}, {"frequency_cm-1": 810, "symmetry": "Eg", "relative_intensity": null, "raman_active": true, "kinetic_energy": "H 89%", "motion": "turns OH groups"}, {"frequency_cm-1": 817, "symmetry": "Ag", "relative_intensity": null, "raman_active": true, "kinetic_energy": "H 61%, O 31%", "motion": "turns OH groups"}, {"frequency_cm-1": 821, "symmetry": "Eu (⊥ c)", "relative_intensity": 0, "raman_active": false, "kinetic_energy": "H 69%, O 25%", "motion": "turns OH groups"}, {"frequency_cm-1": 980, "symmetry": "Ag", "relative_intensity": null, "raman_active": true, "kinetic_energy": "H 94%", "motion": "turns OH groups"}, {"frequency_cm-1": 985, "symmetry": "Eu (⊥ c)", "relative_intensity": 15, "raman_active": false, "kinetic_energy": "H 95%", "motion": "turns OH groups"}, {"frequency_cm-1": 996, "symmetry": "Eg", "relative_intensity": null, "raman_active": true, "kinetic_energy": "H 94%", "motion": "turns OH groups"}, {"frequency_cm-1": 998, "symmetry": "Au (∥ c)", "relative_intensity": 0, "raman_active": false, "kinetic_energy": "H 94%", "motion": "turns OH groups"}, {"frequency_cm-1": 1062, "symmetry": "Ag", "relative_intensity": null, "raman_active": true, "kinetic_energy": "H 57%, C 37%", "motion": "bends HCO₂ groups"}, {"frequency_cm-1": 1063, "symmetry": "Eg", "relative_intensity": null, "raman_active": true, "kinetic_energy": "H 57%, C 37%", "motion": "bends HCO₂ groups"}, {"frequency_cm-1": 1067, "symmetry": "Eu (⊥ c)", "relative_intensity": 0, "raman_active": false, "kinetic_energy": "H 57%, C 37%", "motion": "bends HCO₂ groups"}, {"frequency_cm-1": 1068, "symmetry": "Au (∥ c)", "relative_intensity": 0, "raman_active": false, "kinetic_energy": "H 57%, C 37%", "motion": "bends HCO₂ groups"}, {"frequency_cm-1": 1360, "symmetry": "Au (∥ c)", "relative_intensity": 11, "raman_active": false, "kinetic_energy": "O 51%, C 39%", "motion": "stretches C–O"}, {"frequency_cm-1": 1364, "symmetry": "Eu (⊥ c)", "relative_intensity": 21, "raman_active": false, "kinetic_energy": "O 51%, C 39%", "motion": "stretches C–O"}, {"frequency_cm-1": 1377, "symmetry": "Eg", "relative_intensity": null, "raman_active": true, "kinetic_energy": "O 55%, C 40%", "motion": "stretches C–O symmetrically"}, {"frequency_cm-1": 1381, "symmetry": "Ag", "relative_intensity": null, "raman_active": true, "kinetic_energy": "O 54%, C 39%", "motion": "stretches C–O symmetrically"}, {"frequency_cm-1": 1395, "symmetry": "Eg", "relative_intensity": null, "raman_active": true, "kinetic_energy": "H 86%", "motion": "bends HCO₂ groups"}, {"frequency_cm-1": 1396, "symmetry": "Eu (⊥ c)", "relative_intensity": 4, "raman_active": false, "kinetic_energy": "H 81%", "motion": "bends HCO₂ groups"}, {"frequency_cm-1": 1399, "symmetry": "Au (∥ c)", "relative_intensity": 4, "raman_active": false, "kinetic_energy": "H 81%", "motion": "bends HCO₂ groups"}, {"frequency_cm-1": 1399, "symmetry": "Ag", "relative_intensity": null, "raman_active": true, "kinetic_energy": "H 85%", "motion": "bends HCO₂ groups"}, {"frequency_cm-1": 1574, "symmetry": "Ag", "relative_intensity": null, "raman_active": true, "kinetic_energy": "C 70%, O 25%", "motion": "stretches C–O antisymmetrically"}, {"frequency_cm-1": 1592, "symmetry": "Eu (⊥ c)", "relative_intensity": 54, "raman_active": false, "kinetic_energy": "C 69%, O 26%", "motion": "stretches C–O antisymmetrically"}, {"frequency_cm-1": 1597, "symmetry": "Au (∥ c)", "relative_intensity": 100, "raman_active": false, "kinetic_energy": "C 69%, O 26%", "motion": "stretches C–O antisymmetrically"}, {"frequency_cm-1": 1634, "symmetry": "Eg", "relative_intensity": null, "raman_active": true, "kinetic_energy": "C 68%, O 26%", "motion": "stretches C–O antisymmetrically"}, {"frequency_cm-1": 2957, "symmetry": "Eu (⊥ c)", "relative_intensity": 11, "raman_active": false, "kinetic_energy": "H 92%", "motion": "stretches C–H"}, {"frequency_cm-1": 2958, "symmetry": "Au (∥ c)", "relative_intensity": 0, "raman_active": false, "kinetic_energy": "H 92%", "motion": "stretches C–H"}, {"frequency_cm-1": 2961, "symmetry": "Eg", "relative_intensity": null, "raman_active": true, "kinetic_energy": "H 92%", "motion": "stretches C–H"}, {"frequency_cm-1": 2965, "symmetry": "Ag", "relative_intensity": null, "raman_active": true, "kinetic_energy": "H 92%", "motion": "stretches C–H"}, {"frequency_cm-1": 3631, "symmetry": "Eg", "relative_intensity": null, "raman_active": true, "kinetic_energy": "H 94%", "motion": "stretches O–H"}, {"frequency_cm-1": 3632, "symmetry": "Au (∥ c)", "relative_intensity": 37, "raman_active": false, "kinetic_energy": "H 94%", "motion": "stretches O–H"}, {"frequency_cm-1": 3632, "symmetry": "Eu (⊥ c)", "relative_intensity": 43, "raman_active": false, "kinetic_energy": "H 94%", "motion": "stretches O–H"}, {"frequency_cm-1": 3633, "symmetry": "Ag", "relative_intensity": null, "raman_active": true, "kinetic_energy": "H 94%", "motion": "stretches O–H"}]}, "ground_state": {"method": "r²SCAN+U+rVV10", "program": "dft", "energy_above_hull_meV_per_atom": 87, "magnetic_order": "ferrimagnetic", "kind_of_order_is_decided_in_this_method": false}, "notes_on_the_results": {"notes": ["The Born charges, as means over directions and each element's atoms, are 2.08 for Co, 0.23 for H, 1.60 for C and −1.38 for O. A line's dipole needn't follow from the mean Born charges, since their principal values run from −0.24 to 0.86 for H, from 0.22 to 3.33 for C and from −2.56 to −0.53 for O.", "The remaining notes are on the crystal's structure and ground state.", "The lowest calculated mixture of competing phases rests on the fitted energy of Co, with which that metal's compounds are usually off by 0.1 eV for each of its atoms, and seldom by over 0.3. Alloys and other metal-rich compounds of Co are left out in r²SCAN+U+rVV10, and one of them might lower the mixture.", "The magnetic order is undecided, since the lowest states are too close to rank with confidence."]}, "run_times": {"this_property": ["r²SCAN+U+rVV10 finite-difference Γ-point phonons with their ground state (42 atoms, 3×3×3 k-mesh, spin-polarised): 55 min on 16 vCPUs (AMD EPYC).", "r²SCAN+U+rVV10 single point with Berry-phase polarisation, 127 runs (42 atoms, 3×3×3 k-mesh, spin-polarised): 15 to 93 s each on 16 vCPUs, summing to 65 min.", "HSE06 single point (42 atoms, 2×2×2 k-mesh, spin-polarised): 55 s on 16 vCPUs (AMD EPYC).", "HSE06 DFPT permittivity and Born charges with their ground state (42 atoms, 2×2×2 k-mesh, further k-points of its own for the field's response, spin-polarised): 6.1 min on 32 vCPUs (Intel Xeon).", "Together these used 36 vCPU-hours."]}}